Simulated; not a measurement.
{"formula": "Na2Pb2Ge2O7", "space_group": "P-3", "property": "electric field gradients and quadrupole couplings", "method": {"name": "r²SCAN", "program": "dft", "known_error": "In our tests on 74 crystals, 83 quadrupole couplings of various elements lay typically 10% from the measured ones, and within 25% four times in five, though small ones can be far off."}, "notes": ["The gradients are for atoms at rest. Vzz is the tensor's principal value of largest size. A coupling is the size of eQVzz/h, for the isotope's tabulated quadrupole moment Q (Stone, IAEA, INDC(NDS)-0833, 2021). A site's number counts its element's sites in the structure's order.", "Spin–orbit coupling is left out, which can move the gradients at and beside Pb. In our tests it moved some heavy elements' by next to nothing, and Bi's in Bi₂Se₃ by over half.", "We haven't compared a gradient at Pb with measurement, so the known error doesn't cover it.", "The remaining notes are on the crystal's structure and ground state.", "The gap in r²SCAN is typically 20 to 30% too narrow, by our tests."], "values": {"sites": {"Na": {"Vzz_1e21_V_per_m2": 0.27, "asymmetry": 0.0, "Vzz_axis": "along c", "isotope": "23Na", "quadrupole_coupling_size_MHz": 0.69, "highest_NQR_line_MHz": 0.345}, "Pb": {"Vzz_1e21_V_per_m2": -38.2, "asymmetry": 0.0}, "Ge": {"Vzz_1e21_V_per_m2": 10.8, "asymmetry": 0.0, "isotope": "73Ge", "quadrupole_coupling_size_MHz": 51.2, "highest_NQR_line_MHz": 8.54}, "O1": {"Vzz_1e21_V_per_m2": 12.8, "asymmetry": 0.0, "isotope": "17O", "quadrupole_coupling_size_MHz": 7.92, "highest_NQR_line_MHz": 2.38}, "O2": {"Vzz_1e21_V_per_m2": 8.62, "asymmetry": 0.68, "isotope": "17O", "quadrupole_coupling_size_MHz": 5.33, "highest_NQR_line_MHz": 1.49}}}, "structure": {"cell": {"a": 5.542, "c": 7.459}, "sites": [["Na", "2d", "1/3", "2/3", 0.4461], ["Pb", "2d", "1/3", "2/3", 0.8807], ["Ge", "2c", 0, 0, 0.2418], ["O", "1a", 0, 0, 0], ["O", "6g", 0.0539, 0.3269, 0.6945]], "relaxed_in": "r²SCAN", "starting_structure": "a calculated one, made by putting other elements into a structure from the Materials Project or the Crystallography Open Database and relaxing it with the learned potential PET-OMat"}, "ground_state": {"method": "r²SCAN", "program": "dft", "energy_above_hull_meV_per_atom": 0, "magnetic_order": "none"}, "run_times": {"this_property": ["r²SCAN single point with electric field gradients (13 atoms, 192 k-points): 19 s on 4 vCPUs (Intel Xeon)."]}}